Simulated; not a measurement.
{"formula": "Y2FePt9", "space_group": "P4/mmm", "property": "orbital make-up of the electronic states", "method": {"name": "r²SCAN, with Löwdin's projections of the states", "program": "our DFT code", "known_error": "In our tests on 61 crystals, our DFT code and VASP agreed within 0.05 eV on a centre and 1 point on a share nine times in ten, but another choice of orbitals often changes a share by 10 to 60% of itself, and typically moves a centre by 0.1 eV, or by 0.3 for an early metal's d and 0.7 for a metal's p."}, "notes": ["Our DFT code projects the states on free atoms' orbitals, made orthogonal by Löwdin's method, and our own script averages over energy, so counts and shares are approximate.", "A shell's centre is the mean energy of the middle 80% of its filled states, over all its element's atoms, and its marks are the means around their 10% and 90% points. Its count includes its share of the bonds, so a formally empty shell has one too.", "Energies are from the Fermi level, and states are counted down to −12 eV, or −17 for Y 4d. A shell may have gaps between its marks, so its centre is a mean and needn't be a level. Weight in a distant band can pull a mark far out, and the centre too.", "Densities of states are of both spins, and are converged to about 5%, except beside narrow peaks and in dips. Those at the Fermi level are averaged over about 0.1 eV, so beside a steep edge they take in its tail.", "The rest of the states lies in shells that aren't named, such as most elements' outer s, or in no orbital, as between the atoms. Most metals' empty p shells aren't projected on, so their neighbours' counts and shares take in part of that weight.", "The d shell of Y is wide enough to take in part of the neighbours' states, so its weight in the filled states and at the Fermi level can be too high.", "These states are calculated without spin–orbit coupling, which would split Pt 5d.", "The remaining notes are on the crystal's structure and ground state.", "r²SCAN puts the magnetic metals Cr, Fe and Co too low in energy beside many of their compounds, so one that has been made can seem unstable, most of all where that element is among its competing phases.", "r²SCAN can give a metal moments that are too large, or that the real one lacks, and can choose the wrong order."], "values": {"filled_shells": {"Y 4d": {"electrons_per_atom": 2.2, "centre_eV": -3.41, "lower_mark_eV": -5.8, "upper_mark_eV": -0.7}, "Fe 3d": {"electrons_per_atom": 6.3, "centre_eV": -4.24, "lower_mark_eV": -6.0, "upper_mark_eV": -1.4}, "Pt 5d": {"electrons_per_atom": 9.0, "centre_eV": -3.22, "lower_mark_eV": -5.5, "upper_mark_eV": -1.1}}, "states_at_the_fermi_level_per_eV_per_atom": 0.61, "mean_states_per_eV_per_atom_in_ranges_from_the_fermi_level": {"−1.5 to 0 eV": 0.85, "−0.3 to 0 eV": 0.74, "0 to 0.3 eV": 0.49, "0 to 1.5 eV": 0.44}, "shares_at_the_fermi_level_percent": {"Pt 5d": 78, "Y 4d": 5, "Fe 3d": 4, "the rest": 13}, "states_at_the_fermi_level_per_eV_per_atom_of_its_element": {"Y 4d": 0.19, "Fe 3d": 0.31, "Pt 5d": 0.63}}, "structure": {"cell": {"a": 4.042, "c": 12.03}, "sites": [["Y", "2g", 0, 0, 0.3278], ["Fe", "1a", 0, 0, 0], ["Pt", "1c", 0.5, 0.5, 0], ["Pt", "2e", 0, 0.5, 0.5], ["Pt", "2h", 0.5, 0.5, 0.3263], ["Pt", "4i", 0, 0.5, 0.1515]], "relaxed_in": "r²SCAN", "starting_structure": "a calculated one from the Alexandria database"}, "ground_state": {"method": "r²SCAN", "program": "our DFT code", "energy_above_hull_meV_per_atom": 17, "magnetic_order": "ferromagnetic"}, "notes_on_the_results": {"notes": ["Within 1.5 eV of the Fermi level the density of states, per eV and atom and averaged over about 0.1 eV, is highest (1.16) at the lower end of that range. Within 1.5 eV of the Fermi level it is lowest (0.15) at the upper end of that range."]}, "run_times": {"this_property": ["Our DFT code, r²SCAN single point with density of states (12 atoms, 243 k-points, 1,536-point k-mesh for the density of states, spin-polarised): 62 s on 16 vCPUs (AMD EPYC)."]}}